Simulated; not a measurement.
{"formula": "Ce3YS4", "space_group": "Pm-3m", "property": "magnetic ground state among collinear orders", "method": {"name": "r²SCAN", "program": "dft", "known_error": "On compounds of Ce, Yb and the actinides in our tests, it told rightly whether a magnet has a net moment or is an antiferromagnet in 29 of 41, and gave moments to 30 of 43 that have no magnetic order. Its competing phases and elements may have used any of our builds. Put on one zero, their energies agreed within 0.13 meV per atom in nine of ten, but about one magnetic run in fifty ended in another state."}, "notes": ["The moments are spins alone, and a site's is that within a sphere whose radius is about 0.4 of its atom's shortest bond.", "r²SCAN leaves the 4f electron of trivalent Ce at the Fermi level, which can make an insulator a metal. A partly filled 4f shell has several states in r²SCAN, and a calculation can end in one that is up to 0.1 eV per atom above the lowest.", "r²SCAN can give a metal moments that are too large, or that the real one lacks, and can choose the wrong order.", "The moment on Ce is the spin alone, without the orbital moment, which opposes the spin and is usually larger."], "caution": "Some of these results are doubtful; see the notes after them.", "values": {"magnetic_order": "antiferromagnetic", "kind_of_order_is_decided_in_this_method": false, "net_moment_μB_per_formula_unit": 0.0, "site_moments_μB": {"Ce": [0.99, -0.99]}, "list_of_orders_from_another_structure_or_filling": [{"order": "the ground state's order (spins opposed in 2/3 of the Ce–Ce pairs at 4.04 Å and 1/3 at 5.71 Å)", "energy_meV_per_magnetic_atom": -107}, {"order": "spins opposed in 2/3 of the Ce–Ce pairs at 4.04 Å and none at 5.71 Å", "energy_meV_per_magnetic_atom": -107}, {"order": "spins opposed in 1/3 of the Ce–Ce pairs at 4.04 Å and 1/3 at 5.71 Å", "energy_meV_per_magnetic_atom": -102}, {"order": "spins opposed in half of the Ce–Ce pairs at 4.04 Å and all at 5.71 Å", "energy_meV_per_magnetic_atom": -83}, {"order": "parallel spins", "energy_meV_per_magnetic_atom": 0}]}, "structure": {"cell": {"a": 5.735}, "sites": [["Ce", "3c", 0, 0.5, 0.5], ["Y", "1a", 0, 0, 0], ["S", "1b", 0.5, 0.5, 0.5], ["S", "3d", 0.5, 0, 0]], "relaxed_in": "r²SCAN", "starting_structure": "a calculated one from the Alexandria database"}, "ground_state": {"method": "r²SCAN", "program": "dft", "energy_above_hull_meV_per_atom": 22}, "notes_on_the_results": {"notes": ["By their coarse meshes of k-points, the list's energies can be several meV off.", "Another structure of this formula, one built by analogy with a form of Sm₃YS₄, in space group C2/m, lies 19 meV per atom below the crystal.", "The magnetic order is undecided, since the lowest states are too close to rank with confidence. One of them has a net moment of 1.0 μB per formula unit, and the values are for another. Spins are opposed in 2/3 of the Ce–Ce pairs at 4.06 Å and in 1/3 at 5.74 Å. The pairs that S bridges at over 140° are Ce–S–Ce at 5.74 Å (180°), 1/3 opposed.", "This is the lowest state found from 14 collinear starts. The list's distances and energies, per Ce, are from rougher runs with fewer k-points, on the structure to which parallel spins first relaxed. With the two compared states relaxed and with the full k-points, this state lies 23 meV per Ce below parallel spins. The list leaves out the state without moments, which lies at +75.", "Parallel spins gain 87 meV per Ce on leaving the crystal's symmetry, under which the electrons share a degenerate level's orbitals equally. That comes from filling some of those orbitals rather than others, together with the distortion, and mostly from the filling if the atoms hardly move. The comparison of the orders allows for it.", "Spin–orbit coupling, which the search of orders leaves out, splits an f shell's levels by itself, so the real crystal may gain nothing by distorting.", "The list is from before parallel spins gained 87 meV per Ce, so its differences hold much of that gain, and aren't couplings of the spins."]}}